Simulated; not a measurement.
{"formula": "SrCu2O2", "space_group": "I4_1/amd", "property": "point defect", "of": {"defect": "Li on Sr's site"}, "method": {"name": "r²SCAN supercell at one k-point, searched from several starting structures in PBEsol, corrected for its size, and set against HSE06's band edges", "program": "VASP 6.6.1, with our DFT code for the band edges and the permittivity, and pydefect 0.10.1 for the correction", "known_error": "Twenty-four acceptors' levels were 0.26 eV from measured ones on average, and mostly too deep; formation energies were 0.5 eV off for Schottky and Frenkel pairs, nearly all in halides, and a like calculation of neutral oxygen vacancies was 0.8 eV off."}, "notes": ["Charges from +1 to −1 were calculated, in a supercell of 50 atoms whose images lie 9.8 Å apart. There, at one mean-value k-point, away from Γ, VASP relaxed six defect structures with PBEsol, and then, with r²SCAN, the best at each charge that the defect held. A relaxation stops, often at its first step in the second functional, once it is predicted to gain under 4 meV more in the first or 8 meV in the second, and that gain is counted. One that runs out of steps may have up to 50 meV left. The size correction (after Kumagai and Oba) uses a static permittivity of 8.8 to 15.9 by axis.", "Places off the site weren't searched at a charge of −1, and so small an ion may lie lower at one. Only the nearest neighbours are listed, so longer bonds may be left out. HSE06 often makes so wide a gap too narrow, by a few tenths of an eV or, in the widest, by over 2 eV, so levels may lie further from one edge or both than is given, and one just inside the true gap may be missed. The edges' error also passes into the formation energies of charged states, and of those with a shallow or localised carrier.", "The remaining notes are on the crystal's structure and ground state.", "r²SCAN binds monovalent Cu in oxides too weakly against divalent Cu and the metal, by about 0.1 eV for each Cu atom in our test against measurement. So it makes Cu₂O unstable against CuO and Cu, though the real one is stable.", "r²SCAN puts Cu's and Ag's filled d levels too high, so such a compound's gap is typically 0.8 to 1.5 eV too narrow, and can close."], "caution": "Some of these results are doubtful; see the notes after them.", "structure": {"origin_choice": 2, "cell": {"a": 5.459, "c": 9.795}, "sites": [["Sr", "4a", 0, 0.75, 0.125], ["Cu", "8d", 0, 0, 0.5], ["O", "8e", 0, 0.25, 0.1251]], "relaxed_in": "r²SCAN", "starting_structure": "a calculated one from the Materials Project"}, "values": {"host_band_gap_eV": 3.19, "stable_charges": [0, -1], "further_charges_may_be_stable": true, "transition_levels": [{"charges": "0/-1", "above_valence_band_eV": null, "below_conduction_band_eV": null}], "formation_energy_with_fermi_level_at_valence_band_top_eV": {"0": null, "-1": 1.78}, "formation_energy_with_fermi_level_in_mid_gap_eV": 0.18, "growth_for_these_energies": {"favours_the_defect": "most", "chemical_potentials_from_elements_at_0_K_eV": {"Li": -2.29, "Sr": -4.53}, "in_equilibrium_with": ["the phases into which the crystal would decompose, in its place", "solid LiCu₂O₂ from the Materials Project"]}}, "ground_state": {"method": "r²SCAN", "program": "our DFT code", "energy_above_hull_meV_per_atom": 29, "magnetic_order": "none"}, "notes_on_the_results": {"notes": ["Aligned by the mean electrostatic potential, HSE06's valence-band top lies 0.92 eV below r²SCAN's, and its conduction-band bottom 0.12 eV above r²SCAN's, whose gap is 2.15 eV with the supercell's settings. Unless it is said below, a deep level stays put while those edges move, so its depth changes by that edge's shift.", "The level (0/−1) isn't settled: at a charge of 0, the search for a trapped hole found only one that has at most a quarter of its orbital on any one atom, and whose depth this method can't give. Such a carrier can still be a small polaron that one atom shares with its neighbours. By r²SCAN or r²SCAN+rVV10, with the self-interaction taken out, most that we examined had over two thirds of their orbital on seven atoms. It isn't known whether the defect can turn positive.", "At a charge of −1, it has 4 O at 2.07 to 2.92 Å, where Sr had 6 O at 2.45 to 2.73 Å (of which 2 O are now 3.09 Å away).", "These energies put the crystal 29 meV per atom above its competing phases of other formulas, which is within the functional's error, so it is taken as level with them, which narrows the chemical potentials' range or fixes them.", "These further numbers aren't settled. At a charge of 0 the search for a trapped hole found one that is bound by 0.44 eV, but only 24% of it lies on its leading atom. The distortion that traps the hole costs 0.29 eV, so that its light would peak at 2.46 eV.", "These numbers aren't settled, and are only for information. With the Fermi level at the valence-band top, the formation energy came out at 1.68 eV or less at a charge of 0. A bound isn't a run's energy, but that of the next charge with a weakly bound carrier added.", "O₂ is taken as no richer than at 1000 K and 1 bar, and all else is at 0 K. With the Fermi level less than 1.41 eV below the conduction-band bottom its energy is below zero, so it would form until it had pushed the Fermi level back."]}, "run_times": {"this_property": ["Our DFT code, r²SCAN single point (10 atoms, 75 k-points): 5 s on 4 vCPUs (Intel Xeon Platinum 8488C).", "Our DFT code, HSE06 single point (10 atoms, 75 k-points): 12 s on 16 vCPUs (AMD EPYC).", "Our DFT code, r²SCAN single point with band energies (10 atoms, 147 k-points, bands at 4 k-points): 7 s on 4 vCPUs (AMD EPYC).", "Our DFT code, r²SCAN DFPT Γ-point phonons, permittivity and Born charges with their ground state (10 atoms, 5×5×5 k-mesh, further k-points of its own for the field's response): 24 s on 16 vCPUs (AMD EPYC).", "pydefect, finite-size charge corrections, 9 runs: 2 to 3 s each on 4 vCPUs, summing to 22 s.", "Its runs, timed or not, include those on the perfect crystal, and any on an element, but not those behind its hull of competing phases."]}}